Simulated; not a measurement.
{"reaction": "CF3 → CF2 + F", "what": "Loss of F from trifluoromethyl radical as a radical, in the gas", "about": "Each species is calculated as one uncharged molecule in vacuum, in its lowest form found, whatever its form in a real solid, liquid or vapour. Molecules are chosen to fill series, and some have never been made.", "series": ["Loss of F from MF3 as a radical, in the gas", "Loss of X from CX3 as a radical, in the gas", "Loss of F from CFₙ as a radical, in the gas"], "method": {"program": "The DFT code, in Gaussian basis sets, with all electrons and scalar relativity (X2C).", "structures": "Shapes, conformers and spins were searched with the learned potential OrbMol-v2. The lowest few of each spin were then relaxed in PBE0-D3(BJ), which also gave the harmonic vibrations. That used x2c-TZVPPall on C and H, and the energies' basis on other atoms.", "energies": "Single points on those structures, each with a search for lower electronic states, in x2c-TZVPPall (quadruple zeta from K on) with added diffuse functions, and with no counterpoise correction. Open shells are unrestricted, and so is a singlet where that lowers it. Each species has the spin that is lowest in ωB97M-V, which is the main method. ωB97M(2) is a double hybrid.", "CCSD(T)": "On restricted Hartree–Fock orbitals, in x2c-TZVPPall, plus MP2's change on going to x2c-QZVPPall with added diffuse functions. Hf to Hg instead have cc-pwCVTZ-PP and cc-pwCVQZ-PP, with core potentials. The valence is correlated, with any shells just under it, and the rest is frozen. It isn't extrapolated to a complete basis.", "thermal_terms": "An ideal gas at 1 bar, of rigid rotors with PBE0-D3(BJ)'s unscaled harmonic vibrations. The entropy of modes under about 100 cm⁻¹ is damped by Grimme's formula. Only one conformer counts, so entropies and free energies of floppy molecules are rough. All the methods share these terms, and the spin–orbit shift.", "charges_and_bond_orders": "Intrinsic charges and spin populations come from the DFT code's own form of intrinsic atomic orbitals, and bond orders are Wiberg–Mayer indices in similar orbitals.", "spin_orbit_coupling": "Only degenerate radicals' first-order lowering is counted, from their PBE0 orbitals, or for a free atom from the DFT code's built-in PBE atom."}, "check_against_measurements": "On 36 measured main-group bond enthalpies (nearly all to H, halogens or alkyls, and none of them to Ga or In), ωB97M-V is off by a mean of 10 kJ/mol (3.1%), and passes the marks that were set beforehand. Its changes between like molecules are 18% off, and 40 of the 40 clear ones have the right sign. The other methods' mean errors are PBE0-D3(BJ) 4.7% on 39, r²SCAN-D4 5.4% on 39, ωB97M(2) 3.3%, CCSD(T) 3.3% on 38. Cases that the two ωB97M functionals were probably fitted to don't count for those.", "check_of_the_search": "Of 139 random reactions that were searched again, with 2.5 times the effort and other random starts, 0 of 263 species and 2 of 32 saddles came out over 4 kJ/mol lower. The largest fall in a barrier was 41 kJ/mol (13%). The reaction enthalpies moved by a mean of 0.1 kJ/mol (0.04%). That leaves out 1 whose repeat hadn't ended.", "products_less_reactants": {"enthalpy_at_298_K_kJ_per_mol": {"ωB97M-V": 344.9, "PBE0-D3(BJ)": 376.9, "r²SCAN-D4": 387.6, "ωB97M(2)": 347.2, "CCSD(T)": 345.7}, "agreement": "The 5 values agree on its sign. They span 43 kJ/mol, or 12% of ωB97M-V's.", "its_parts_kJ_per_mol": {"ωB97M-V electronic energy": 355.0, "spin–orbit shift": -1.7, "PBE0-D3(BJ) zero-point energy": -13.8, "heating to 298 K": 5.4}, "PBE0-D3(BJ)_entropy_at_298_K_J_per_mol_K": 135, "ωB97M-V_Gibbs_energy_at_1_bar_kJ_per_mol": {"298 K": 305, "500 K": 277, "700 K": 249}, "D3(BJ)_dispersion's_part_of_PBE0's_value_kJ_per_mol": 1.1}, "the_broken_bond_in_PBE0-D3(BJ)": {"ligand": "F", "distances_Å": {"C–F": 1.313}, "bond_order": 1.0, "relaxed_force_constant_N_per_m": 632, "ligand's_intrinsic_charge_e": -0.26, "ligand's_Bader_charge_e": -0.65, "electronic_energy_to_part_the_unrelaxed_fragments_kJ_per_mol": 398, "their_relaxation_afterwards_kJ_per_mol": {"the rest": -11, "the ligand": 0}}, "ceilings_on_the_rate": {"method": "A rough ceiling, as no path was searched: the equilibrium constant, times the rate at which the two products would rejoin if every collision of hard spheres 5 Å across did so, and at most kT/h. A barrier to rejoining, a change of spin or the need to line up makes the real rate lower, perhaps by powers of ten. It's the forward rate alone, in the high-pressure limit, so a small molecule at a reactor's pressure can be far slower, and a surface far faster. The rates aren't checked against measurements, and an error of 10 kJ/mol changes one 8-fold at 300 °C. The methods share their entropies, whose error can be tenfold too, and isn't in the spread.", "200 °C": {"log10_of_the_rate_per_s": {"ωB97M-V": -21.0, "PBE0-D3(BJ)": -24.5, "r²SCAN-D4": -25.7, "ωB97M(2)": -21.2, "CCSD(T)": -21.1}, "spread_across_methods_in_powers_of_ten": 4.7, "in_ωB97M-V": {"set_by": "the products' parting", "ΔH_kJ_per_mol": 346, "log10_of_the_prefactor_of_exp(−ΔH/RT)_per_s": 17.3}}, "300 °C": {"log10_of_the_rate_per_s": {"ωB97M-V": -14.3, "PBE0-D3(BJ)": -17.2, "r²SCAN-D4": -18.2, "ωB97M(2)": -14.5, "CCSD(T)": -14.4}, "spread_across_methods_in_powers_of_ten": 3.9, "in_ωB97M-V": {"set_by": "the products' parting", "ΔH_kJ_per_mol": 347, "log10_of_the_prefactor_of_exp(−ΔH/RT)_per_s": 17.3}}, "400 °C": {"log10_of_the_rate_per_s": {"ωB97M-V": -9.7, "PBE0-D3(BJ)": -12.2, "r²SCAN-D4": -13.0, "ωB97M(2)": -9.9, "CCSD(T)": -9.7}, "spread_across_methods_in_powers_of_ten": 3.3, "in_ωB97M-V": {"set_by": "the products' parting", "ΔH_kJ_per_mol": 347, "log10_of_the_prefactor_of_exp(−ΔH/RT)_per_s": 17.3}}}, "species": [{"species": "CF3", "name": "trifluoromethyl radical", "formula": "CF3", "spin": "doublet", "⟨S²⟩_in_ωB97M-V": 0.752, "starts_relaxed": {"by the learned potential": 16, "by DFT, until clearly higher": 3}, "in_PBE0-D3(BJ)": {"bonds_to_the_centre": [{"ligand": "F", "count": 3, "distances_Å": {"C–F": 1.313}, "bond_order": 1.0, "relaxed_force_constant_N_per_m": 632, "ligand's_intrinsic_charge_e": -0.26}], "angles_degrees": {"F–C–F": [111]}, "centre's_charge_e": {"intrinsic": 0.79, "Bader": 1.95}, "centre's_intrinsic_spin_population": 0.78, "dipole_moment_D": 0.27, "highest_filled_level_eV": -7.96, "orbital_gap_eV": 5.58, "zero_point_energy_kJ_per_mol": 32.3, "entropy_at_298_K_J_per_mol_K": 264, "strongest_harmonic_infrared_bands_[cm⁻¹,km/mol]": [[512, 3], [709, 12], [1103, 36], [1281, 717]], "atoms_Å": "C 0.000 0.000 0.000; F -0.898 0.553 0.782; F -0.102 0.441 -1.233; F 1.214 0.169 0.471"}}, {"species": "CF2", "name": "difluorocarbene", "formula": "CF2", "spin": "singlet", "spins_tried": ["singlet", "triplet"], "starts_relaxed": {"by the learned potential": 14, "by DFT, until clearly higher": 6}, "in_PBE0-D3(BJ)": {"bonds_to_the_centre": [{"ligand": "F", "count": 2, "distances_Å": {"C–F": 1.296}, "bond_order": 1.15, "relaxed_force_constant_N_per_m": 601, "ligand's_intrinsic_charge_e": -0.21}], "angles_degrees": {"F–C–F": [105]}, "centre's_charge_e": {"intrinsic": 0.42, "Bader": 1.36}, "dipole_moment_D": 0.65, "highest_filled_level_eV": -8.83, "orbital_gap_eV": 6.51, "zero_point_energy_kJ_per_mol": 18.4, "entropy_at_298_K_J_per_mol_K": 241, "strongest_harmonic_infrared_bands_[cm⁻¹,km/mol]": [[680, 3], [1149, 380], [1254, 114]], "atoms_Å": "C 0.000 0.000 0.000; F -1.218 -0.413 0.160; F 0.526 -0.841 -0.835"}}, {"species": "F", "name": "fluorine atom", "formula": "F", "smiles": "[F]", "spin": "doublet", "⟨S²⟩_in_ωB97M-V": 0.752}], "run_times": ["search over shapes, conformers and spins, with the learned potential OrbMol-v2, 2 runs (3 to 4 atoms): 9 to 15 s each on 4 vCPUs (AMD EPYC).", "PBE0-D3(BJ) relaxations and vibrations, in the DFT code, 3 runs (1 to 4 atoms): 4 to 19 s each on 4 vCPUs (AMD EPYC).", "single points in four functionals, with PBE0's charges and bond orders, in the DFT code, 3 runs (1 to 4 atoms): 3 to 16 s each on 4 vCPUs (AMD EPYC).", "CCSD(T) in a triple-zeta basis, and MP2 in a quadruple-zeta one, in the DFT code, 3 runs (1 to 4 atoms): 4 to 14 s each on 4 vCPUs (AMD EPYC).", "PBE0-D3(BJ) single points of the two unrelaxed fragments, in the DFT code (3 atoms): 6 s on 4 vCPUs (AMD EPYC)."]}